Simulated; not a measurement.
{"formula": "YRuPd2Ga4", "space_group": "R-3m", "property": "orbital make-up of the electronic states", "method": {"name": "r²SCAN, with Löwdin's projections of the states", "program": "our DFT code", "known_error": "In our tests on 61 crystals, our DFT code and VASP agreed within 0.05 eV on a centre and 1 point on a share nine times in ten, but another choice of orbitals often changes a share by 10 to 60% of itself, and typically moves a centre by 0.1 eV, or by 0.3 for an early metal's d and 0.7 for a metal's p."}, "notes": ["Our DFT code projects the states on free atoms' orbitals, made orthogonal by Löwdin's method, and our own script averages over energy, so counts and shares are approximate.", "A shell's centre is the mean energy of the middle 80% of its filled states, over all its element's atoms, and its marks are the means around their 10% and 90% points. Its count includes its share of the bonds, so a formally empty shell has one too.", "Energies are from the Fermi level, and states are counted down to −12 eV, or −17 for Y 4d, Ga 4s and Ga 4p. A shell may have gaps between its marks, so its centre is a mean and needn't be a level. Weight in a distant band can pull a mark far out, and the centre too.", "Densities of states are of both spins, and are converged to about 5%, except beside narrow peaks and in dips. Those at the Fermi level are averaged over about 0.1 eV, so beside a steep edge they take in its tail.", "The rest of the states lies in shells that aren't named, such as most elements' outer s, or in no orbital, as between the atoms. Most metals' empty p shells aren't projected on, so their neighbours' counts and shares take in part of that weight.", "The d shell of Y is wide enough to take in part of the neighbours' states, so its weight in the filled states and at the Fermi level can be too high."], "structure": {"cell": {"a": 4.212, "c": 26.157}, "sites": [["Y", "3a", 0, 0, 0], ["Ru", "3b", 0, 0, 0.5], ["Pd", "6c", 0, 0, 0.2367], ["Ga", "6c", 0, 0, 0.1337], ["Ga", "6c", 0, 0, 0.4003]], "relaxed_in": "r²SCAN", "starting_structure": "a calculated one from the Alexandria database"}, "values": {"filled_shells": {"Y 4d": {"electrons_per_atom": 2.1, "centre_eV": -2.2, "lower_mark_eV": -6.5, "upper_mark_eV": -0.4}, "Ru 4d": {"electrons_per_atom": 7.6, "centre_eV": -2.5, "lower_mark_eV": -5.6, "upper_mark_eV": -1.0}, "Pd 4d": {"electrons_per_atom": 9.2, "centre_eV": -3.91, "lower_mark_eV": -5.7, "upper_mark_eV": -2.2}, "Ga 4s": {"electrons_per_atom": 1.1, "centre_eV": -7.17, "lower_mark_eV": -9.6, "upper_mark_eV": -2.6}, "Ga 4p": {"electrons_per_atom": 2.1, "centre_eV": -3.71, "lower_mark_eV": -8.0, "upper_mark_eV": -0.9}}, "states_at_the_fermi_level_per_eV_per_atom": 0.43, "mean_states_per_eV_per_atom_in_ranges_from_the_fermi_level": {"−1.5 to 0 eV": 0.45, "−0.3 to 0 eV": 0.37, "0 to 0.3 eV": 0.44, "0 to 1.5 eV": 0.44}, "shares_at_the_fermi_level_percent": {"Ga 4p": 33, "Ru 4d": 25, "Y 4d": 18, "Pd 4d": 14, "Ga 4s": 4, "the rest": 5}, "states_at_the_fermi_level_per_eV_per_atom_of_its_element": {"Y 4d": 0.61, "Ru 4d": 0.84, "Pd 4d": 0.24, "Ga 4s": 0.037, "Ga 4p": 0.28}}, "ground_state": {"method": "r²SCAN", "program": "our DFT code", "energy_above_hull_meV_per_atom": 82, "magnetic_order": "none"}, "notes_on_the_results": {"notes": ["Within 1.5 eV of the Fermi level the density of states, per eV and atom and averaged over about 0.1 eV, is highest (0.72) at −1.25 eV. Within 1.5 eV of the Fermi level it is lowest (0.25) at −0.30 eV."]}, "run_times": {"this_property": ["Our DFT code, r²SCAN single point with density of states (8 atoms, 10×10×10 k-mesh, 18×18×18 k-mesh for the density of states): 36 s on 16 vCPUs (Intel Xeon)."]}}